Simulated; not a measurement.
{"formula": "Pb2VBr6", "space_group": "R-3", "property": "magnetic ground state among collinear orders", "method": {"name": "r²SCAN+U+rVV10 (U = 1 eV on V)", "program": "dft", "known_error": "On oxides and halides with a U in our tests, it told rightly whether a magnet has a net moment or is an antiferromagnet in 158 of 184, missed measured ordered moments by 0.3 μB on average, and gave an order to 10 of 11 that really have none. Its competing phases and elements may have used any of our builds. Put on one zero, their energies agreed within 0.13 meV per atom in nine of ten, but about one magnetic run in fifty ended in another state."}, "notes": ["The moments are spins alone, and a site's is that within a sphere whose radius is about 0.4 of its atom's shortest bond.", "The values with spin–orbit coupling rest on a further run, with no atom moved and the spins started along c. All the others leave it out.", "In our tests on five chlorides and bromides, the gap in r²SCAN with a U was up to 1.5 eV too narrow.", "With spin–orbit coupling a gap in r²SCAN+U+rVV10 is usually too narrow, so it needn't be nearer the real one than the gap without."], "caution": "Some of these results are doubtful; see the notes after them.", "values": {"magnetic_order": "antiferromagnetic", "kind_of_order_is_decided_in_this_method": true, "net_moment_μB_per_formula_unit": 0.0, "site_moments_μB": {"V": [2.56, -2.56]}, "with_spin_orbit": {"sizes_of_spin_moments_μB": {"V": 2.55}}, "without_it_on_the_same_k_points": {"sizes_of_spin_moments_μB": {"V": 2.56}}, "list_of_orders": [{"order": "the ground state's order (spins opposed in none of the V–V pairs at 7.30 Å and all at 7.41 Å)", "energy_meV_per_magnetic_atom": -1.0}, {"order": "spins opposed in 2/3 of the V–V pairs at 7.30 Å and 2/3 at 7.41 Å", "energy_meV_per_magnetic_atom": -0.8}, {"order": "spins opposed in 2/3 of the V–V pairs at 7.30 Å and 1/3 at 7.41 Å", "energy_meV_per_magnetic_atom": -0.4}, {"order": "parallel spins", "energy_meV_per_magnetic_atom": 0}]}, "structure": {"cell": {"a": 7.298, "c": 18.291}, "sites": [["Pb", "6c", 0, 0, 0.2018], ["V", "3a", 0, 0, 0], ["Br", "18f", 0.0137, 0.4125, 0.7511]], "relaxed_in": "r²SCAN+U+rVV10 (U = 1 eV on V)", "starting_structure": "a calculated one from the Alexandria database"}, "ground_state": {"method": "r²SCAN+U+rVV10", "program": "dft", "energy_above_hull_meV_per_atom": 47}, "notes_on_the_results": {"notes": ["By their coarse meshes of k-points, the list's energies can be several meV off.", "Spins are parallel out to 7.30 Å, and opposed in all of the V–V pairs at 7.41 Å and in all at 10.40 Å. The spins form alternating (001) layers, 6.1 Å apart. With its spins parallel, the net moment is 3.00 μB per formula unit, which counts the spin outside the spheres too. The spins lie 7.3 Å or more apart and hardly couple, so they would be paramagnetic at all but the lowest temperatures.", "This is the lowest state found from five collinear starts. The list's distances and energies, per V, are from rougher runs with fewer k-points, on the structure relaxed from parallel spins. With the full k-points, and relaxed only where that promised a gain, this state lies 1.0 meV per V below parallel spins. Relaxing this order promised next to no gain, so its structure is the one to which the parallel start relaxed. The list leaves out the state without moments, which lies at +3042."]}}